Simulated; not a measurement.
{"formula": "Ba2HoCu3O7", "space_group": "Pmmm", "property": "plasma frequency and Fermi velocity", "method": {"name": "r²SCAN", "program": "Our DFT code and BoltzTraP2 26.3.1", "known_error": "In our tests on 28 metals, its plasma frequencies missed the measured ones by 13% in the median and were mostly too high, most of all in the magnets Fe and FeSn, at 1.7 and 2.6 times the measured."}, "notes": ["BoltzTraP2 interpolated the bands from 296 irreducible k-points. The sums over the Fermi surface are at 300 K, without spin–orbit coupling. The plasma frequency is Drude's, unscreened. All electrons are taken to have one mean free path λ, which isn't calculated. Correlations that make electrons heavier are left out.", "These are the figures of the magnetic order that is given, and can change much with that order.", "The remaining notes are on the crystal's structure and ground state.", "Ho is calculated as trivalent, with its 4f electrons held in the core, so their moment and levels are left out. Its PAW file is pslibrary's, regenerated with an added f projector that was set by agreement with VASP.", "Without a U, r²SCAN can turn an insulating oxide or halide with moments into a metal.", "r²SCAN can give a metal moments that are too large, or that the real one lacks, and can choose the wrong order."], "structure": {"cell": {"a": 3.811, "b": 3.863, "c": 11.622}, "sites": [["Ba", "2q", 0, 0, 0.3174], ["Ho", "1a", 0, 0, 0], ["Cu", "1h", 0.5, 0.5, 0.5], ["Cu", "2t", 0.5, 0.5, 0.1442], ["O", "1d", 0.5, 0, 0.5], ["O", "2r", 0, 0.5, 0.1207], ["O", "2s", 0.5, 0, 0.1211], ["O", "2t", 0.5, 0.5, 0.3408]], "relaxed_in": "r²SCAN", "starting_structure": "a calculated one from the Materials Project"}, "values": {"plasma_frequency_eV": 2.17, "rms_fermi_velocity_1e5_m_per_s": 3.52, "resistivity_times_mean_free_path_1e-16_ohm_m2": 38.9, "lowest_plasma_frequency_eV": 0.64, "highest_plasma_frequency_eV": 3.24, "resistivity_times_mean_free_path_along_best_axis_1e-16_ohm_m2": 18.9, "resistivity_times_mean_free_path_along_worst_axis_1e-16_ohm_m2": 313}, "ground_state": {"method": "r²SCAN", "program": "our DFT code", "energy_above_hull_meV_per_atom": 11, "magnetic_order_without_4f_moments": "antiferromagnetic"}, "notes_on_the_results": {"notes": ["The plasma frequency is 3.24 eV along b, 1.81 along a and 0.64 along c, with a root mean square of 2.17. On their own k-mesh, these sums have 0.19 states per eV and atom at the Fermi level.", "The resistivity times λ is 18.9 × 10⁻¹⁶ Ω m² along b, 47.7 along a and 313 along c, with a harmonic mean of 38.9."]}, "run_times": {"this_property": ["Our DFT code, r²SCAN single point with band energies, 5 runs (26 atoms, 243 k-points, spin-polarised): from 49 s (bands at 50 k-points) to 3.1 min (bands at 320 k-points) on 16 vCPUs (AMD EPYC), summing to 8.2 min.", "BoltzTraP2, band interpolation and Boltzmann transport, 3 runs (26 atoms, 14 bands): from 3 s (50 irreducible k-points) to 4 s (296 irreducible k-points) on 4 vCPUs (Intel Xeon), summing to 10 s.", "Together these used 2.2 vCPU-hours."]}}